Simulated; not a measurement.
{"reaction": "TaF5 + H2S → TaF4(SH) + HF", "what": "Exchange of F in tantalum pentafluoride with H2S, in the gas", "ligands": {"SH": "sulfanyl"}, "about": "Each species is calculated as one uncharged molecule in vacuum, in its lowest form found, whatever its form in a real solid, liquid or vapour. Molecules are chosen to fill series, and some have never been made.", "series": ["Exchange of X in TaX5 with H2S, in the gas", "Exchange of F in TaF5 with a co-reactant, in the gas"], "method": {"program": "The DFT code, in Gaussian basis sets, with all electrons and scalar relativity (X2C).", "structures": "Shapes, conformers and spins were searched with the learned potential OrbMol-v2. The lowest few of each spin were then relaxed in PBE0-D3(BJ), which also gave the harmonic vibrations. That used x2c-TZVPPall on C and H, and the energies' basis on other atoms.", "energies": "Single points on those structures, each with a search for lower electronic states, in x2c-TZVPPall (quadruple zeta from K on) with added diffuse functions, and with no counterpoise correction. Open shells are unrestricted, and so is a singlet where that lowers it. Each species has the spin that is lowest in ωB97M-V, which is the main method. ωB97M(2) is a double hybrid.", "CCSD(T)": "On restricted Hartree–Fock orbitals, in x2c-TZVPPall, plus MP2's change on going to x2c-QZVPPall with added diffuse functions. Hf to Hg instead have cc-pwCVTZ-PP and cc-pwCVQZ-PP, with core potentials. The valence is correlated, with any shells just under it, and the rest is frozen. It isn't extrapolated to a complete basis.", "thermal_terms": "An ideal gas at 1 bar, of rigid rotors with PBE0-D3(BJ)'s unscaled harmonic vibrations. The entropy of modes under about 100 cm⁻¹ is damped by Grimme's formula. Only one conformer counts, so entropies and free energies of floppy molecules are rough. All the methods share these terms, and the spin–orbit shift.", "charges_and_bond_orders": "Intrinsic charges and spin populations come from the DFT code's own form of intrinsic atomic orbitals, and bond orders are Wiberg–Mayer indices in similar orbitals.", "spin_orbit_coupling": "Its shift is that of self-consistent two-component PBE0, in a triple-zeta basis with spin–orbit core potentials on heavy atoms. A light degenerate radical has its first-order lowering instead, and a free F, Cl or Br atom has its hydride's shift plus that lowering (an atom's from the DFT code's built-in PBE atom)."}, "check_against_measurements": "This reaction counts as unchecked, as the check had too few cases like it. On 30 measured exchange enthalpies (nearly all the mean, per ligand, of replacing all of a centre's halides, methyls or hydrides with HF or water), ωB97M-V is off by a mean of 5 kJ/mol (11%), and passes the marks that were set beforehand.", "check_of_the_search": "Of 139 random reactions that were searched again, with 2.5 times the effort and other random starts, 0 of 263 species and 2 of 32 saddles came out over 4 kJ/mol lower. The largest fall in a barrier was 41 kJ/mol (13%). The reaction enthalpies moved by a mean of 0.1 kJ/mol (0.04%). That leaves out 1 whose repeat hadn't ended.", "products_less_reactants": {"enthalpy_at_298_K_kJ_per_mol": {"ωB97M-V": 68.4, "PBE0-D3(BJ)": 59.0, "r²SCAN-D4": 68.8, "ωB97M(2)": 64.1, "CCSD(T)": 67.6}, "agreement": "The 5 values agree on its sign. They span 10 kJ/mol, or 14% of ωB97M-V's.", "its_parts_kJ_per_mol": {"ωB97M-V electronic energy": 63.4, "spin–orbit shift": -0.4, "PBE0-D3(BJ) zero-point energy": 4.4, "heating to 298 K": 1.1}, "PBE0-D3(BJ)_entropy_at_298_K_J_per_mol_K": 1, "ωB97M-V_Gibbs_energy_at_1_bar_kJ_per_mol": {"298 K": 68, "500 K": 67, "700 K": 66}, "D3(BJ)_dispersion's_part_of_PBE0's_value_kJ_per_mol": -4.2}, "barrier": {"path": "One step, in the reactant's spin, in which one molecule of the co-reactant binds to the centre, and passes a hydrogen to the leaving ligand's donor atom. No other mechanism was searched, and one may be faster. Any complex of the two reactants isn't calculated here. Where a Lewis acid meets a base such as NH3 or H2O, the barrier from their complex can be higher by 100 kJ/mol or more.", "search": "It's the lowest found in 16 tries with the learned potential OrbMol-v2, refined in PBE0-D3(BJ). It was followed downhill to both sides in PBE0-D3(BJ) too.", "check_against_measurements": "This kind of step is unchecked, as the check had no such case. A check on 9 measured activation energies (of β-hydride elimination from alkyls of B, Al and Ga, and of the decay of SiH4, Si2H6 and GeH4) missed its marks, as only 5 gave a saddle in PBE0. With ωB97M-V added for such saddles, 9 of the same cases give one, and ωB97M-V is off by a mean of 10 kJ/mol (6.3%), and most on Si2H6, whose saddle lies under its products. Its changes between like molecules are 83% off, and too few are clear for a verdict.", "notes": ["In enthalpy the saddle lies below the separate products, so parting those takes more than this barrier."], "from_the_separate_reactants_to_the_saddle_without_tunnelling": {"enthalpy_at_298_K_kJ_per_mol": {"ωB97M-V": 36.0, "PBE0-D3(BJ)": 27.8, "r²SCAN-D4": 24.5, "ωB97M(2)": 34.9, "CCSD(T)": 40.4}, "agreement": "The 5 values agree on its sign. They span 16 kJ/mol, or 44% of ωB97M-V's.", "its_parts_kJ_per_mol": {"ωB97M-V electronic energy": 38.5, "spin–orbit shift": 0.3, "PBE0-D3(BJ) zero-point energy": 1.9, "heating to 298 K": -4.6}, "PBE0-D3(BJ)_entropy_at_298_K_J_per_mol_K": -146, "ωB97M-V_Gibbs_energy_at_1_bar_kJ_per_mol": {"298 K": 80, "500 K": 109, "700 K": 138}, "D3(BJ)_dispersion's_part_of_PBE0's_value_kJ_per_mol": -9.2}, "saddle_in_PBE0-D3(BJ)": {"imaginary_wavenumber_cm⁻¹": 626, "breaking": [{"bond": "S–H", "length_Å": 1.654, "order": 0.49}, {"bond": "Ta–F", "length_Å": 2.135, "order": 0.34}], "forming": [{"bond": "F–H", "length_Å": 1.147, "order": 0.36}, {"bond": "Ta–S", "length_Å": 2.584, "order": 0.59}], "moving_hydrogen's_intrinsic_charge_e": 0.33, "centre's_intrinsic_charge_e": 2.13, "atoms_Å": "Ta 0.000 0.000 0.000; F 1.509 0.833 0.722; F -1.322 -0.594 -1.174; F -1.150 1.136 0.870; F 0.036 -1.491 1.079; F 1.350 -1.152 -1.186; S 0.690 1.261 -2.147; H 1.314 -0.249 -1.894; H 1.755 1.874 -1.604"}}, "rates": {"method": "Transition-state theory for this one path, with no tunnelling or recrossing, for a free precursor molecule in 100 Pa of the co-reactant. It's capped where the step or its reverse would outrun the collisions of hard spheres 5 Å across. Where the two bind by over about 90 kJ/mol, most of the precursor can be held as their complex, and reacts more slowly than this. It's the forward rate alone, in the high-pressure limit, so a small molecule at a reactor's pressure can be far slower, and a surface far faster. The rates aren't checked against measurements, and an error of 10 kJ/mol changes one 8-fold at 300 °C. The methods share their entropies, whose error can be tenfold too, and isn't in the spread.", "200 °C": {"log10_of_the_rate_per_s": {"ωB97M-V": -1.6, "PBE0-D3(BJ)": -0.7, "r²SCAN-D4": -0.5, "ωB97M(2)": -1.5, "CCSD(T)": -2.1}, "spread_across_methods_in_powers_of_ten": 1.6, "in_ωB97M-V": {"set_by": "the saddle", "ΔH_kJ_per_mol": 37, "log10_of_the_prefactor_of_exp(−ΔH/RT)_per_s": 2.4}}, "300 °C": {"log10_of_the_rate_per_s": {"ωB97M-V": -0.9, "PBE0-D3(BJ)": -0.1, "r²SCAN-D4": 0.2, "ωB97M(2)": -0.8, "CCSD(T)": -1.3}, "spread_across_methods_in_powers_of_ten": 1.4, "in_ωB97M-V": {"set_by": "the saddle", "ΔH_kJ_per_mol": 37, "log10_of_the_prefactor_of_exp(−ΔH/RT)_per_s": 2.5}}, "400 °C": {"log10_of_the_rate_per_s": {"ωB97M-V": -0.3, "PBE0-D3(BJ)": 0.4, "r²SCAN-D4": 0.6, "ωB97M(2)": -0.2, "CCSD(T)": -0.6}, "spread_across_methods_in_powers_of_ten": 1.2, "in_ωB97M-V": {"set_by": "the saddle", "ΔH_kJ_per_mol": 38, "log10_of_the_prefactor_of_exp(−ΔH/RT)_per_s": 2.7}}}, "species": [{"species": "TaF5", "name": "tantalum pentafluoride", "formula": "F5Ta", "spin": "singlet", "starts_relaxed": {"by the learned potential": 16, "by DFT, until clearly higher": 3}, "in_PBE0-D3(BJ)": {"bonds_to_the_centre": [{"ligand": "F", "count": 2, "distances_Å": {"Ta–F": 1.873}, "bond_order": 0.8, "relaxed_force_constant_N_per_m": 454, "ligand's_intrinsic_charge_e": -0.48}, {"ligand": "F", "count": 3, "distances_Å": {"Ta–F": 1.839}, "bond_order": 0.87, "relaxed_force_constant_N_per_m": 495, "ligand's_intrinsic_charge_e": -0.44}], "angles_degrees": {"F–Ta–F": [90, 120, 180]}, "centre's_charge_e": {"intrinsic": 2.27, "Bader": 3.25}, "dipole_moment_D": 0.01, "highest_filled_level_eV": -12.26, "orbital_gap_eV": 9.85, "zero_point_energy_kJ_per_mol": 29.5, "entropy_at_298_K_J_per_mol_K": 350, "strongest_harmonic_infrared_bands_[cm⁻¹,km/mol]": [[105, 9], [208, 47], [241, 27], [664, 292], [715, 344]], "atoms_Å": "Ta 0.000 0.000 0.000; F 1.099 0.159 1.508; F -1.099 -0.156 -1.509; F -0.525 1.751 0.200; F -0.945 -1.343 0.828; F 1.469 -0.407 -1.029"}}, {"species": "H2S", "name": "hydrogen sulfide", "formula": "H2S", "smiles": "S", "spin": "singlet"}, {"species": "TaF4(SH)", "name": "tetrafluoro(sulfanyl)tantalum", "formula": "HF4STa", "spin": "singlet", "starts_relaxed": {"by the learned potential": 24, "by DFT, until clearly higher": 3}, "in_PBE0-D3(BJ)": {"bonds_to_the_centre": [{"ligand": "F", "count": 2, "distances_Å": {"Ta–F": 1.845}, "bond_order": 0.85, "relaxed_force_constant_N_per_m": 482, "ligand's_intrinsic_charge_e": -0.44}, {"ligand": "F", "count": 2, "distances_Å": {"Ta–F": 1.874}, "bond_order": 0.81, "relaxed_force_constant_N_per_m": 439, "ligand's_intrinsic_charge_e": -0.48}, {"ligand": "SH", "count": 1, "distances_Å": {"Ta–S": 2.363}, "bond_order": 1.12, "relaxed_force_constant_N_per_m": 239, "ligand's_intrinsic_charge_e": -0.2}], "angles_degrees": {"F–Ta–F": [91, 92, 122, 173], "F–Ta–S": [84, 89, 119]}, "centre's_charge_e": {"intrinsic": 2.02, "Bader": 3.04}, "dipole_moment_D": 0.94, "highest_filled_level_eV": -8.69, "orbital_gap_eV": 5.89, "zero_point_energy_kJ_per_mol": 48.9, "entropy_at_298_K_J_per_mol_K": 383, "strongest_harmonic_infrared_bands_[cm⁻¹,km/mol]": [[392, 37], [645, 180], [663, 73], [703, 178], [723, 84]], "atoms_Å": "Ta 0.000 0.000 0.000; F -1.232 -0.922 -1.018; F 1.421 -0.669 -1.022; F 0.477 1.739 -0.387; F -1.322 0.567 1.194; S 0.930 -1.050 1.901; H 1.982 -1.567 1.243"}}, {"species": "HF", "name": "hydrogen fluoride", "formula": "HF", "smiles": "F", "spin": "singlet"}], "run_times": ["search over shapes, conformers and spins, with the learned potential OrbMol-v2, 4 runs (2 to 7 atoms): 10 to 38 s each on 4 vCPUs (AMD EPYC).", "PBE0-D3(BJ) relaxations and vibrations, in the DFT code, 4 runs (2 to 7 atoms): 4 to 688 s each on 4 vCPUs (AMD EPYC).", "single points in four functionals, with PBE0's charges and bond orders, in the DFT code, 4 runs (2 to 7 atoms): 9 to 98 s each on 4 vCPUs (AMD EPYC).", "PBE0 single points without and with spin–orbit coupling, in the DFT code, 5 runs (2 to 9 atoms): 3 to 13 s each on 4 vCPUs (AMD EPYC).", "CCSD(T) in a triple-zeta basis, and MP2 in a quadruple-zeta one, in the DFT code, 3 runs (6 to 9 atoms): 29 to 155 s each on 16 vCPUs (AMD EPYC, Intel Xeon).", "CCSD(T) in a triple-zeta basis, and MP2 in a quadruple-zeta one, in the DFT code, 2 runs (2 to 3 atoms): 3 to 7 s each on 4 vCPUs (AMD EPYC).", "search for the saddle point, with the learned potential OrbMol-v2 (9 atoms): 94 s on 4 vCPUs (AMD EPYC).", "PBE0-D3(BJ) saddle search and vibrations, in the DFT code (9 atoms): 386 s on 8 vCPUs (AMD EPYC).", "single points in four functionals, with PBE0's charges and bond orders, in the DFT code (9 atoms): 92 s on 8 vCPUs (AMD EPYC)."]}